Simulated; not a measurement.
{"formula": "Sr2ZrNbO6", "space_group": "P4/mmm", "property": "Bader charges", "method": {"name": "r²SCAN, with Bader's analysis of the density", "program": "our DFT code", "known_error": "In our tests on over 100 crystals, our DFT code's and VASP's mean charges of an element differed by 0.01 e in the median, and by about 0.3 e at most, in perchlorates, where our DFT code's match a calculation with all the electrons."}, "notes": ["Sites are numbered by element in the order of the structure's list, and are given only where an element's atoms differ by 0.05 e or more.", "A Bader charge is not an oxidation state: in a salt it's usually smaller, and in an alloy it also counts how the atoms share the space.", "Our own script averages the atoms' charges, and gives any maximum of the density on a bond between two like atoms of a non-metal or metalloid to those atoms.", "Electrons between the atoms, as in an electride, count as an atom's unless the density has a maximum there.", "The remaining notes are on the crystal's structure and ground state.", "Without a U, r²SCAN can turn an insulating oxide or halide with moments into a metal.", "r²SCAN can give a metal moments that are too large, or that the real one lacks, and can choose the wrong order."], "values": {"mean_charges_e": {"Sr": 1.64, "Zr": 2.61, "Nb": 2.52, "O": -1.4}, "charges_of_unlike_sites_e": {"O1": -1.37, "O2": -1.43, "O3": -1.4}, "mean_basin_volumes_Å3": {"Sr": 17.1, "Zr": 9.6, "Nb": 9.8, "O": 14.0}}, "structure": {"cell": {"a": 4.092, "c": 8.201}, "sites": [["Sr", "2g", 0, 0, 0.2533], ["Zr", "1c", 0.5, 0.5, 0], ["Nb", "1d", 0.5, 0.5, 0.5], ["O", "2e", 0, 0.5, 0.5], ["O", "2f", 0, 0.5, 0], ["O", "2h", 0.5, 0.5, 0.2546]], "relaxed_in": "r²SCAN", "starting_structure": "a calculated one from the Alexandria database"}, "ground_state": {"method": "r²SCAN", "program": "our DFT code", "energy_above_hull_meV_per_atom": 47, "magnetic_order": "antiferromagnetic"}, "run_times": {"this_property": ["Our DFT code, r²SCAN single point with Bader charges (20 atoms, 324 k-points, spin-polarised): 20 s on 16 vCPUs (AMD EPYC)."]}}